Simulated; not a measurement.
{"property": "capture of carriers at a defect's level", "host": "In₀.₅Ga₀.₅As, with In and Ga in alternate (001) planes (the real alloy is mostly random)", "formula": "InGaAs2", "space_group": "P-4m2", "defect": "a vacancy of Ga", "symbol": "v_Ga", "level": "(-2/-3)", "series": ["Capture at the levels of v_Ga in In₀.₅Ga₀.₅As, with In and Ga in alternate (001) planes (the real alloy is mostly random)", "Capture at the (-2/-3) level of v_Ga in In₀.₅Ga₀.₅As, with In and Ga in alternate (001) planes (the real alloy is mostly random), alone and with a neighbouring defect", "Capture at the (-2/-3) level of defects on a site of Ga in In₀.₅Ga₀.₅As, with In and Ga in alternate (001) planes (the real alloy is mostly random)", "Capture at the (-2/-3) level of a vacancy on a cation's site, in several hosts"], "method": "Every value is calculated by DFT, and not measured, in our plane-wave PAW DFT code. Each is under its method's name: the screened hybrid HSE06; DD-r²SCAN, which is r²SCAN with a share of 1/ε∞ = 0.086 of unscreened exact exchange; the middle-range hybrid HISS; or plain r²SCAN, whose gap is too narrow. The cell has 216 sites, on r²SCAN's lattice, with one mean-value k-point and smooth cutoffs centred on 300 eV (HSE06 and HISS) and 360 eV (DD-r²SCAN and r²SCAN). The defect's runs and the band edges take large frozen cores for As. Each charge's start came from a search of many sites, shapes and spins in r²SCAN and HSE06, on an earlier build. HSE06 relaxed those starts. To find two states that a downhill path joins, one charge's structure is then given the other charge and relaxed. Each method relaxed both states at those spins, and followed each along the line through the minima, with closed shells kept unpolarised. Lower electronic states were searched for at both minima's structures, and not at the other points. The points take a looser SCF tolerance than the default, which moved a test's energy by under 0.2 meV. Where the carrier leaves its orbital on the defect, the difference of the two curves is extended as a straight line. Levels have Kumagai and Oba's correction (Phys. Rev. B 89, 195205), and count from that method's own band edges. The ions beyond the cell are added, as a second vibration that a point charge displaces, to the relaxation energies, Huang–Rhys factors, light, barriers and cross-sections. Cross-sections follow Alkauskas, Yan and Van de Walle (Phys. Rev. B 90, 075202), on each method's anharmonic curves. All take HSE06's electron–phonon coupling with the bands within 26 meV of the edge, uncorrected for the cell's charge, and a point charge's Sommerfeld factor at HSE06's harmonic mean mass. That analysis is by our own code. There is no spin–orbit coupling, dispersion term, vibrational entropy or narrowing of the gap by vibrations.", "lab_check": {"result": "This kind missed most of the marks that were set before it was compared with measurements. Only its levels passed. The figures are HSE06's, mostly for Si, Ge and GaN, and no gate oxide or silicon nitride was checked.", "levels": "Passed in HSE06 and DD-r²SCAN, and missed in the other two. 55 of 57 were found, and missed by 0.13 eV on average (10% of the gap), and by up to 0.67. DD-r²SCAN's missed by 0.13, HISS's by 0.18 and r²SCAN's by 0.28. Differences within a host missed by 0.14 eV, which is 90% of their mean size, though those over 0.2 eV had the right sign in 93% of pairs. The only three in oxides (Ga₂O₃ and ZnO) were all about 0.4 eV too shallow (34 to 71% of their depth). HSE06's gaps of GaN and AlN are 8% too narrow, and the other hybrids' 5 to 16% too wide. Oxides' gaps may be further off.", "relaxation_energies": "Missed. 20 were too large by 0.17 eV on average (53% of the measured mean), as an offset and not a factor, and the other hybrids' were larger still. In GaN about 0.07 eV of that comes from how the measured ones are defined. Changes within a host were good to 28%, and those over 0.1 eV had the right sign in 96% of pairs. Ten phonon energies were 37% too low, largely as they leave out the ions beyond the cell.", "light": "Missed. All 16 energies were too low, by 0.45 eV on average (17%; DD-r²SCAN's missed by 12% and HISS's by 11%) and by up to 1.3 in ZnO, though changes over 0.2 eV within a host all had the right sign. Ten widths in GaN were within 11% on average, but their order was unreliable.", "cross_sections": "Missed badly. 30 of 44 got a value. The 16 that release under three times their relaxation energy were off by a median factor of 10, and by up to 10⁵. The other 14 were off by a median factor of about 6,000, and by up to 10¹⁰ or more, nearly all too low, as were all 7 at attractive centres.", "barriers": "Missed. The cross-sections' own had a value for only 11, which missed by 0.02 eV on average, or as much as their size. Of the 16 classical barriers on the curves, 8 were under 0.1 eV, and the rest were 0.12 to 2.3 eV. So a high barrier or a small cross-section here doesn't show that the real capture is slow."}, "known_error": "A random sample, of 69 levels of 25 defects, was repeated in HSE06 in a cell about twice as large, at one k-point. In gaps over 2 eV the levels moved by 0.3% of the gap on average, the relaxation energies by 1.5% of their mean and the barriers by 5% of theirs. In narrower gaps those were 1.3%, 7% and 27%, the last mostly in a few cases. Cross-sections typically moved under twofold, but at worst by over 10⁵ (in Ge). By the later, fuller set of those repeats, about one in nine distances between the minima, and one in seven Huang–Rhys factors, moved by 10% or more. Searching 26 crossings in all coordinates changed their barriers by about 20% of their mean, and lowered 5 by over 0.1 eV. In a small cell, VASP's HSE06 repeated 172 sums of the two relaxation energies to 0.3% of their mean in the wider gaps, and to 0.5% in the narrower. In one more it ended in another electronic state, and was 55% higher. A barrier that rests on an extended curve is rough. Searching 61 defects again, with three times the random moves, found a lower state at 7 of their 183 stable charges (4%).", "definitions": "Q is the mass-weighted distance along the straight line from the higher charge's minimum (x = 0) to the lower's (x = 1). A charge's relaxation energy is its energy at the other's structure above its own minimum. Its phonon energy is from the cell's curvature along Q about that minimum, and its Huang–Rhys factor counts the phonons in its relaxation. A barrier on the curves is the least classical energy at which the two states meet, with the carrier at its band's edge. Tunnelling or a crossing off the line can make a real activation energy far lower, and a repulsive centre's field adds to it. Marcus's is (released − λ)²/4λ, for the mean relaxation energy λ, where the two are within twofold. A capture is inverted if it releases more than the final charge's relaxation energy. Light's energies are vertical ones, between the level and that band's edge. They're given where they lie in the gap and both charges keep the carrier on the defect, and don't show that it glows. A width is at half height, for a Gaussian. It takes one vibration along the line for all those in the cell, and so is narrower than they would give wherever soft and stiff ones both take part. A cross-section is for direct capture by many phonons alone, into one final structure, and is the coefficient over √(3kT/m), with the density-of-states mass. It leaves out capture through excited or hydrogen-like states, other vibrations, Auger capture and light, so a real one can be far larger. The carrier is taken to be in its band, though many oxides trap holes by themselves. A host's atom between the sites, with an empty site beside it, has sometimes just swung aside by about 1 Å, with its bonds whole. A small v is a vacancy.", "notes_with_values_in_HSE06_unless_they_name_another_method": ["Some of these results are doubtful; see the notes after them."], "band_gap_eV": {"HSE06": 0.63, "DD-r²SCAN": 0.65, "HISS": 0.95, "r²SCAN": 0.3}, "level_above_valence_band_eV": {"HSE06": 0.56, "DD-r²SCAN": 0.59, "HISS": 0.77, "r²SCAN": 0.41}, "distance_between_the_minima_u½Å": {"HSE06": 4.05, "DD-r²SCAN": 3.91, "HISS": 5.1, "r²SCAN": 2.42}, "longest_move_of_an_atom_Å": {"HSE06": 0.28, "DD-r²SCAN": 0.27, "HISS": 0.41, "r²SCAN": 0.13}, "part_of_each_relaxation_energy_from_ions_beyond_the_cell_eV": 0.02, "states": [{"charge": -2, "net_spin_μB": 1, "structure_in_HSE06": "A 4-fold site of Ga is empty.", "relaxation_is_a_rough_one_from_an_extended_curve_in": "r²SCAN", "relaxation_energy_eV": {"HSE06": 0.12, "DD-r²SCAN": 0.11, "HISS": 0.23, "r²SCAN": 0.08}, "phonon_energy_meV": {"HSE06": 8, "DD-r²SCAN": 8, "HISS": 10, "r²SCAN": 9}, "Huang_Rhys_factor": {"HSE06": 13.0, "DD-r²SCAN": 12.0, "HISS": 22.0, "r²SCAN": 7.6}}, {"charge": -3, "net_spin_μB": 0, "structure_in_HSE06": "A 4-fold site of Ga is empty.", "relaxation_energy_eV": {"HSE06": 0.26, "DD-r²SCAN": 0.25, "HISS": 0.41, "r²SCAN": 0.11}, "phonon_energy_meV": {"HSE06": 11, "DD-r²SCAN": 11, "HISS": 11, "r²SCAN": 12}, "Huang_Rhys_factor": {"HSE06": 22.0, "DD-r²SCAN": 21.0, "HISS": 35.0, "r²SCAN": 8.7}}], "electron_capture": {"reaction": "v_Ga(-2) + e⁻ → v_Ga(-3)", "centre": "repulsive", "energy_released_eV": {"HSE06": 0.07, "DD-r²SCAN": 0.06, "HISS": 0.18, "r²SCAN": -0.11}, "barrier_rests_on_an_extended_curve_in": "r²SCAN", "barrier_on_the_curves_eV": {"HSE06": 0.02, "DD-r²SCAN": 0.02, "HISS": 0.03, "r²SCAN": 0.12}, "Marcus's_barrier_eV": {"HISS": 0.02, "r²SCAN": 0.12}, "absorbed_light_that_frees_the_carrier_eV": {"HSE06": 0.19, "DD-r²SCAN": 0.18, "HISS": 0.4}, "doubts_on_the_cross_section": "With the coupling at v_Ga(-2) instead, HSE06 gives 2.2e-16 cm².", "direct_multiphonon_cross_section_at_300_K_cm²": {"HSE06": 2.9e-18, "DD-r²SCAN": 2.8e-18, "HISS": 4.3e-18}, "its_range_among_the_hybrids_in_decades": 0.2, "in_HSE06": {"coupling_eV_per_u½Å": 0.0018, "coupling_taken_at": "v_Ga(-3)", "Sommerfeld_factor_at_300_K": 0.12, "coefficient_at_300_K_cm³_per_s": 1.7e-10, "cross_section_cm²": {"150 K": 1.2e-18, "450 K": 3.6e-18}, "its_activation_energy_near_300_K_eV": 0.02}}, "hole_capture": {"reaction": "v_Ga(-3) + h⁺ → v_Ga(-2)", "centre": "attractive", "energy_released_eV": {"HSE06": 0.56, "DD-r²SCAN": 0.59, "HISS": 0.77, "r²SCAN": 0.41}, "barrier_rests_on_an_extended_curve_in": "HSE06, DD-r²SCAN, HISS and r²SCAN", "barrier_on_the_curves_eV": {"HSE06": "0.5 to 0.8, by where the extension begins", "DD-r²SCAN": "0.6 to 1.0, by where the extension begins", "HISS": "0.4 to 1.0, by where the extension begins", "r²SCAN": 0.37}, "Marcus's_barrier_eV": {"HISS": 0.16, "r²SCAN": 0.27}, "emitted_light_eV": {"HSE06": 0.44, "DD-r²SCAN": 0.47, "HISS": 0.54}, "its_width_at_0_K_eV": {"HSE06": 0.08, "DD-r²SCAN": 0.07, "HISS": 0.08}, "doubts_on_the_cross_section": "An attractive centre often captures much faster through its hydrogen-like states.", "direct_multiphonon_cross_section_at_300_K_cm²": {"r²SCAN": 1.8e-17}, "in_HSE06": {"coupling_eV_per_u½Å": 0.014, "coupling_taken_at": "v_Ga(-2)", "Sommerfeld_factor_at_300_K": 10.0}}, "agreement_between_methods": {"the_level_lies": {"in the gap's upper half": "HSE06, DD-r²SCAN and HISS", "outside the gap": "r²SCAN"}, "the_electron's_capture_is": {"not inverted": "HSE06, DD-r²SCAN, HISS and r²SCAN"}, "the_hole's_capture_is": {"inverted": "HSE06, DD-r²SCAN, HISS and r²SCAN"}, "range_of_λ_among_the_hybrids_as_percent_of_its_mean": 61}, "atoms_in_HSE06": {"orbital_that_takes_the_carrier": "By Löwdin's projections at x = 0.5 and one k-point, which can make like atoms differ, it has 34% on As4 (mostly p), 6% on As3 (mostly p) and 6% on As2 (mostly p), and 14% on the half of the atoms that is furthest from the defect.", "bonds_and_near_distances_that_change_most_Å_from_-2_to_-3": ["As4–As1 4.017 → 3.779", "As4–As2 3.767 → 3.584", "As3–As4 3.767 → 3.585", "As5–Ga1 2.488 → 2.523", "Ga1–As6 2.488 → 2.523", "As7–In1 2.615 → 2.647", "In2–As8 2.615 → 2.647", "In2–As10 2.622 → 2.653", "In1–As9 2.622 → 2.653"], "shortest_distances_between_a_vacancy's_neighbours_Å": ["As–As 3.56 → 3.55 (4.01 in the perfect crystal)", "As–As 3.56 → 3.55 (4.01 in the perfect crystal)", "As–As 3.77 → 3.58 (4.01 in the perfect crystal)", "As–As 3.77 → 3.58 (4.01 in the perfect crystal)", "As–As 3.81 → 3.81 (4.15 in the perfect crystal)", "As–As 4.02 → 3.78 (4.15 in the perfect crystal)"], "columns": "atom | place at x = 0, in Å from the defect's middle | move to x = 1, in Å | moments at x = 0 and 1, in μB | Bader charges likewise", "nearest_atoms": ["As1 | 0.00 1.88 1.18 | 0.00 0.00 -0.01 | 0.01 0.00 | -0.65 -0.63", "As2 | 1.90 -0.03 -1.14 | 0.00 0.04 -0.03 | 0.05 0.00 | -0.65 -0.64", "As3 | -1.90 -0.03 -1.14 | 0.00 0.04 -0.03 | 0.05 0.00 | -0.65 -0.64", "As4 | 0.00 -2.13 1.34 | 0.00 0.23 -0.15 | 0.49 0.00 | -0.59 -0.64", "In1 | 2.08 -2.04 2.91 | -0.13 -0.06 -0.05 | 0.03 0.00 | 0.81 0.79", "In2 | -2.08 -2.04 2.91 | 0.13 -0.06 -0.05 | 0.03 0.00 | 0.81 0.79", "Ga1 | 0.00 -4.18 -0.02 | 0.00 0.09 0.13 | 0.03 0.00 | 0.80 0.77", "As5 | 2.08 -4.14 -1.39 | -0.02 0.01 0.04 | 0.00 0.00 | -0.84 -0.84", "As6 | -2.08 -4.14 -1.39 | 0.02 0.01 0.04 | 0.00 0.00 | -0.84 -0.84", "As7 | 4.17 -2.06 1.34 | -0.04 0.00 0.02 | 0.00 0.00 | -0.83 -0.84", "As8 | -4.17 -2.06 1.34 | 0.04 0.00 0.02 | 0.00 0.00 | -0.83 -0.84", "As9 | 2.07 0.04 4.51 | -0.01 -0.04 -0.02 | 0.00 0.00 | -0.84 -0.84", "As10 | -2.07 0.04 4.51 | 0.01 -0.04 -0.02 | 0.00 0.00 | -0.84 -0.84"]}, "curves_in_HSE06": {"columns": "x | Q in u½Å | the cell's energy in eV above its own minimum, of v_Ga(-2) | of v_Ga(-3). Brackets mark a point that the curve leaves out, as one charge's electrons are changing their state there or before it, and a dash one that wasn't obtained.", "points": ["-3.54 | -14.32 | 2.590 | –", "-2.65 | -10.70 | 1.401 | (2.710)", "-1.82 | -7.36 | 0.624 | (1.754)", "-1.08 | -4.38 | 0.200 | 1.004", "0.00 | 0.00 | 0.000 | 0.239", "0.25 | 1.01 | 0.008 | 0.135", "0.50 | 2.02 | 0.029 | 0.060", "0.75 | 3.04 | 0.061 | 0.015", "1.00 | 4.05 | 0.105 | 0.000", "1.76 | 7.14 | (0.246) | 0.140", "2.58 | 10.43 | – | 0.596", "3.43 | 13.87 | – | 1.378", "4.40 | 17.80 | – | 2.548"]}, "host_crystal": {"primitive_cell_Å": ["4.1530 0.0000 0.0000", "0.0000 4.1530 0.0000", "0.0000 0.0000 5.9224"], "supercell_matrix": [[3, -3, 0], [3, 3, 0], [0, 0, 3]], "nearest_image_Å": 17.6, "means_over_directions_in_HSE06": {"optical_permittivity": 11.64, "static_permittivity": 14.2, "mean_longitudinal_optical_phonon_meV": 32}, "masses_of_one_band_and_valley_in_HSE06": {"electron": {"density_of_states": 0.037, "harmonic_mean": 0.037}, "hole": {"density_of_states": 0.45, "harmonic_mean": 0.088}}}, "notes_on_the_results": {"notes_with_values_in_HSE06_unless_they_name_another_method": ["In r²SCAN the level lies outside the gap, so one of the two charges would give up its carrier to a band.", "In this host bonds that should be equal can come out slightly unequal. "]}, "run_times": ["HSE06 relaxation and search for lower electronic states in our DFT code, 3 runs (215 atoms): 28 to 35 s each on one H200.", "HSE06 in our DFT code: both charges' relaxations, the points of both curves, and the searches for lower electronic states (215 atoms): 338 s on one H200.", "HSE06 relaxation of the perfect supercell, and band edges in the primitive cell, in our DFT code (216 atoms): 19 s on one H200.", "HSE06 electron–phonon couplings with the band edges in our DFT code (215 atoms): 180 s on one H200.", "DD-r²SCAN in our DFT code: both charges' relaxations, the points of both curves, and the searches for lower electronic states (215 atoms): 362 s on one H200.", "DD-r²SCAN relaxation of the perfect supercell, and band edges in the primitive cell, in our DFT code (216 atoms): 24 s on one H200.", "HISS in our DFT code: both charges' relaxations, the points of both curves, and the searches for lower electronic states (215 atoms): 303 s on one H200.", "HISS relaxation of the perfect supercell, and band edges in the primitive cell, in our DFT code (216 atoms): 28 s on one H200.", "r²SCAN in our DFT code: both charges' relaxations, the points of both curves, and the searches for lower electronic states (215 atoms): 1,784 s on 32 vCPUs (AMD EPYC).", "r²SCAN relaxation of the perfect supercell, and band edges in the primitive cell, in our DFT code (216 atoms): 65 s on 32 vCPUs (AMD EPYC)."]}